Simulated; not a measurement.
{"material": "amorphous SiO₂/largely crystalline HfO₂ with an oxide layer of 50% Nd and 50% Sc", "family": "dipole layers between amorphous silica and largely crystalline hafnia", "design": {"dopant": "Sc", "codopant": "Nd", "share": 50}, "added_cations_1e14_per_cm2": {"Nd": 3.63, "Sc": 3.63}, "method": "Learned potentials made this structure. NEP89 quenched the two films, and PET-MAD relaxed them, and then, with every mass set to 25 u, melted the middle of the stack at 5000 K, held it at 3200 K for 4.5 ps, cooled it to 1400 K in 9 ps and then to 100 K, and relaxed it. r²SCAN in our DFT code at 500 eV (PAW, Γ point, dipole correction) then relaxed it for up to 12 steps, towards 0.12 eV/Å. Atoms tagged 0 stayed where the potentials put them, and those tagged 2 moved as one body. The undoped stacks' and crystalline oxides' values were calculated beforehand in our DFT code, with the same PAW files. A threshold shift is the vacuum step of a blank, which is the same stack with a layer of HfO₂, less this stack's. The learned potential is poor for open 4f shells, so it melted La in place of Nd, and only the DFT relaxation tells the two apart. There Nd is trivalent, with its 4f electrons held in the core, so their levels are left out of the gap.", "check_against_measurements": "This method missed its check: for six elements, differences between mean shifts were 0.32 V off, where 0.25 was allowed and predicting no change gives 0.44. That supports a large change's direction, and not its size. The other quantities are unchecked. No measured shift was compared for Nd. Measured with Sc alone, in other stacks: −0.05 V for a whole film of its oxide, with fixed charge taken out (Adachi et al., ECS Transactions 11(4), 157, 2007).", "limits": "There is no silicon channel, gate metal or fixed charge, and the layer was put at the interface by hand. The potentials have no explicit long-range electrostatics. PET-MAD's energies favour large dipoles more than r²SCAN's do, so it probably exaggerates differences between layers. The slab's free faces can set its gap. The melt's height is fixed by an assumed volume for each oxide, which the added thickness mostly repeats.", "note": "This is one small glass. Its step scatters from glass to glass by 0.6 to 1.2 V, depending on the layer, so only the mean of many is a prediction. A state's shares are as our DFT code divides it among the atoms, and another division would give other shares.", "caution": "Some of these results are doubtful; see the notes after them.", "zero_of_the_shifts": "The blank only adds HfO₂ to HfO₂, which should shift nothing, yet its vacuum step lies 0.26 ± 0.05 V from that of the stack with no layer, for an unknown cause. So the zero of these shifts is unsure by about that much, and those from the blank were mostly more negative than the measured ones.", "threshold_shift_of_all_cells_V": {"mean": -0.433, "standard_error": 0.063, "cells": 128, "mean_from_the_stack_with_no_layer": -0.168}, "r2SCAN": {"vacuum_step_hafnia_less_silica_eV": -0.598, "slab_gap_eV": 4.143, "highest_filled_state_shares": {"O": 0.94, "Si": 0.0, "Hf": 0.06, "Sc": 0.0, "Nd": 0.0}, "lowest_empty_state_shares": {"O": 0.37, "Si": 0.0, "Hf": 0.49, "Sc": 0.13, "Nd": 0.01}, "threshold_shift_V": -0.771, "largest_force_left_eV_per_angstrom": 0.169, "dopants": {"Nd": {"effective_coordination_number": 4.59, "oxygen_bond_angstrom": 2.361, "share_of_its_oxygens_on_Si": 0.69, "share_of_its_oxygens_on_Hf": 0.38}, "Sc": {"effective_coordination_number": 4.94, "oxygen_bond_angstrom": 2.086, "share_of_its_oxygens_on_Si": 0.38, "share_of_its_oxygens_on_Hf": 0.69}}, "Si_O_Si_bridges": 39, "oxygens_on_one_Si": 18, "O_O_bonds": 0}, "structure_from_the_learned_potentials": {"cell_angstrom": [10.5, 10.5, 29.0], "elements": "O O Si O O O O Si Si O O Si O O O Si O O Si Si Si O O Si O O O Si O O Si Si O O O O O Si Si O O O Si Si O O Si O O Si O O O O O O O O O Si O Si Si O O O O Si Si O O Si Hf O O O Hf Hf O O O Hf O Hf O Hf Hf O O Hf Hf O O O O Hf O O O O Hf Hf O Hf Hf O O O O O O O O O Hf Hf Hf Hf O O O O O Hf O O Hf O O O O Hf O O O Hf Hf O O O Hf O O O O O O Sc Nd O Sc O Nd Nd O O O Sc O Sc Nd O O O", "tags": "10001011101011000110110111110011001110110101000100010101111001010000100011221212111121222222212221121212211211221112122212211111111212221122122111111111111111111111", "positions_angstrom": [[9.464, 0.777, 11.114], [0.514, 7.755, 7.976], [7.578, 5.099, 6.015], [5.448, 2.96, 7.369], [0.934, 2.185, 10.057], [6.96, 9.418, 5.798], [7.81, 2.816, 15.158], [9.541, 10.5, 12.512], [3.221, 9.429, 9.894], [1.35, 4.02, 5.43], [3.123, 9.085, 13.437], [0.034, 3.964, 6.415], [9.097, 3.267, 10.008], [5.073, 5.792, 15.077], [3.249, 5.728, 5.661], [6.077, 6.374, 8.268], [7.47, 6.648, 5.441], [9.773, 5.982, 9.596], [9.9, 1.777, 9.9], [3.808, 7.034, 6.425], [5.231, 3.058, 10.933], [9.147, 1.13, 13.617], [5.039, 7.69, 5.596], [5.659, 8.288, 17.872], [2.91, 5.645, 12.024], [8.173, 5.486, 11.39], [6.026, 1.871, 10.13], [6.57, 5.765, 11.334], [6.71, 7.757, 7.702], [0.316, 5.029, 7.606], [5.32, 0.796, 9.116], [6.615, 6.357, 14.984], [4.504, 6.445, 7.799], [2.979, 3.756, 7.502], [0.542, 9.972, 12.936], [2.402, 10.116, 11.116], [0.04, 4.736, 11.826], [4.164, 3.02, 8.326], [9.439, 4.751, 10.639], [1.347, 7.755, 11.86], [4.05, 3.232, 5.178], [1.817, 6.061, 9.635], [5.555, 2.891, 5.763], [1.894, 9.247, 12.402], [9.461, 0.794, 8.609], [3.743, 1.508, 8.734], [9.966, 0.881, 7.079], [4.776, 9.954, 9.855], [0.534, 10.145, 6.767], [2.902, 4.169, 5.91], [2.411, 9.718, 8.506], [6.135, 6.18, 9.838], [6.595, 4.036, 5.25], [8.501, 9.246, 12.555], [0.008, 2.388, 6.803], [5.01, 6.806, 18.202], [5.993, 4.267, 11.675], [6.254, 7.006, 12.29], [3.431, 7.879, 10.362], [0.559, 6.25, 8.617], [9.084, 4.483, 5.849], [7.704, 1.471, 14.262], [1.488, 8.949, 7.42], [4.34, 3.804, 9.746], [8.576, 0.774, 6.269], [6.12, 1.372, 5.588], [6.996, 5.216, 7.55], [7.029, 0.372, 6.524], [2.414, 6.76, 11.005], [2.605, 8.134, 6.534], [6.599, 0.377, 8.148], [6.583, 7.89, 6.077], [3.258, 9.22, 15.558], [2.61, 9.187, 20.145], [6.399, 5.57, 23.814], [1.48, 0.322, 22.008], [2.96, 3.883, 19.128], [2.591, 9.069, 22.29], [7.783, 5.573, 20.092], [9.257, 3.82, 21.81], [3.244, 1.999, 20.034], [8.687, 4.516, 15.983], [5.018, 9.117, 19.149], [0.128, 2.746, 18.569], [3.957, 2.072, 23.778], [0.302, 7.29, 16.547], [0.005, 0.318, 23.395], [4.01, 0.322, 21.814], [9.206, 2.071, 23.769], [2.594, 2.072, 22.299], [7.841, 5.569, 22.286], [9.204, 5.574, 23.765], [6.401, 9.065, 23.814], [0.323, 0.788, 19.114], [1.148, 2.07, 23.822], [5.256, 0.316, 23.399], [4.008, 3.819, 21.815], [7.735, 9.122, 20.212], [10.36, 9.204, 17.083], [6.726, 3.817, 22.007], [3.474, 7.427, 19.507], [5.254, 7.317, 23.392], [9.868, 3.307, 16.906], [5.255, 3.818, 23.4], [7.843, 2.069, 22.292], [10.109, 8.861, 19.629], [2.044, 2.551, 17.718], [1.477, 3.82, 22.009], [1.011, 4.181, 19.429], [7.214, 3.579, 17.624], [9.255, 7.318, 21.803], [6.727, 0.318, 22.005], [2.95, 5.668, 20.154], [3.334, 4.803, 17.218], [7.064, 3.677, 19.644], [0.002, 3.82, 23.398], [4.769, 0.688, 19.852], [2.591, 5.571, 22.292], [1.147, 5.572, 23.816], [9.259, 0.323, 21.807], [6.418, 1.396, 13.284], [4.005, 7.317, 21.808], [6.4, 2.066, 23.818], [1.247, 9.541, 18.619], [8.756, 2.35, 19.688], [7.088, 5.806, 16.496], [8.938, 0.193, 19.642], [2.466, 10.274, 17.052], [5.03, 1.091, 17.866], [9.571, 6.541, 17.95], [3.888, 0.63, 14.966], [0.002, 7.319, 23.39], [1.958, 7.633, 18.15], [1.474, 7.32, 21.998], [3.957, 9.067, 23.765], [7.841, 9.068, 22.284], [5.348, 4.743, 17.093], [7.288, 8.197, 17.811], [6.725, 7.319, 21.997], [1.149, 9.066, 23.814], [8.66, 7.387, 19.509], [9.206, 9.07, 23.76], [3.956, 5.572, 23.77], [9.453, 7.981, 15.176], [7.352, 0.276, 15.357], [2.791, 3.271, 13.975], [6.798, 7.95, 14.774], [3.455, 1.601, 16.756], [6.196, 9.177, 13.0], [7.8, 5.522, 14.198], [8.376, 9.263, 16.368], [10.409, 5.545, 15.326], [2.685, 5.273, 14.945], [9.485, 6.845, 13.224], [8.062, 0.362, 17.842], [4.939, 8.78, 16.482], [5.043, 2.968, 15.96], [6.786, 1.654, 16.945], [6.282, 1.879, 20.165], [4.541, 2.235, 13.992], [2.049, 3.41, 11.611], [2.053, 7.571, 15.437], [4.212, 2.362, 11.949], [5.151, 4.136, 19.023]]}, "structure_after_r2SCAN": {"cell_angstrom": [10.5, 10.5, 29.0], "elements": "O O Si O O O O Si Si O O Si O O O Si O O Si Si Si O O Si O O O Si O O Si Si O O O O O Si Si O O O Si Si O O Si O O Si O O O O O O O O O Si O Si Si O O O O Si Si O O Si Hf O O O Hf Hf O O O Hf O Hf O Hf Hf O O Hf Hf O O O O Hf O O O O Hf Hf O Hf Hf O O O O O O O O O Hf Hf Hf Hf O O O O O Hf O O Hf O O O O Hf O O O Hf Hf O O O Hf O O O O O O Sc Nd O Sc O Nd Nd O O O Sc O Sc Nd O O O", "tags": "10001011101011000110110111110011001110110101000100010101111001010000100011221212111121222222212221121212211211221112122212211111111212221122122111111111111111111111", "positions_angstrom": [[9.297, 0.755, 11.072], [0.514, 7.755, 7.976], [7.578, 5.099, 6.015], [5.448, 2.96, 7.369], [0.859, 2.18, 10.143], [6.96, 9.418, 5.798], [7.479, 2.732, 14.959], [9.324, 10.404, 12.428], [3.185, 9.434, 9.908], [1.35, 4.02, 5.43], [2.901, 9.058, 13.388], [0.034, 3.964, 6.415], [9.038, 3.275, 9.979], [4.776, 5.69, 14.94], [3.249, 5.728, 5.661], [6.077, 6.374, 8.268], [7.47, 6.648, 5.441], [9.762, 5.978, 9.58], [9.839, 1.773, 9.923], [3.808, 7.034, 6.425], [5.152, 3.024, 10.962], [8.862, 0.984, 13.552], [5.039, 7.69, 5.596], [5.19, 8.199, 17.83], [2.83, 5.678, 12.026], [8.109, 5.509, 11.351], [5.975, 1.847, 10.167], [6.489, 5.721, 11.329], [6.71, 7.757, 7.702], [0.316, 5.029, 7.606], [5.305, 0.785, 9.126], [6.299, 6.316, 14.847], [4.504, 6.445, 7.799], [2.979, 3.756, 7.502], [0.342, 9.921, 12.85], [2.306, 10.113, 11.083], [-0.051, 4.745, 11.831], [4.164, 3.02, 8.326], [9.382, 4.755, 10.617], [1.203, 7.746, 11.734], [4.05, 3.232, 5.178], [1.821, 6.04, 9.611], [5.555, 2.891, 5.763], [1.71, 9.229, 12.321], [9.461, 0.794, 8.609], [3.743, 1.508, 8.734], [9.966, 0.881, 7.079], [4.744, 9.95, 9.87], [0.534, 10.145, 6.767], [2.902, 4.169, 5.91], [2.411, 9.718, 8.506], [6.093, 6.134, 9.822], [6.595, 4.036, 5.25], [8.323, 9.122, 12.424], [0.008, 2.388, 6.803], [4.626, 6.708, 18.202], [5.965, 4.214, 11.673], [6.076, 6.941, 12.26], [3.394, 7.886, 10.375], [0.559, 6.25, 8.617], [9.084, 4.483, 5.849], [7.397, 1.35, 14.116], [1.488, 8.949, 7.42], [4.316, 3.794, 9.745], [8.576, 0.774, 6.269], [6.12, 1.372, 5.588], [6.996, 5.216, 7.55], [7.029, 0.372, 6.524], [2.353, 6.774, 10.989], [2.605, 8.134, 6.534], [6.599, 0.377, 8.148], [6.583, 7.89, 6.077], [2.86, 9.155, 15.492], [1.948, 8.995, 20.053], [5.557, 5.537, 23.66], [0.638, 0.289, 21.854], [2.796, 3.78, 19.017], [1.749, 9.036, 22.136], [7.252, 5.617, 19.951], [8.415, 3.787, 21.655], [3.371, 1.813, 19.514], [8.363, 4.423, 15.792], [4.472, 9.007, 19.098], [0.02, 2.564, 18.182], [3.115, 2.039, 23.624], [-0.09, 7.195, 16.44], [-0.838, 0.285, 23.241], [3.168, 0.289, 21.66], [8.363, 2.038, 23.615], [1.752, 2.038, 22.145], [6.999, 5.536, 22.132], [8.362, 5.541, 23.611], [5.558, 9.032, 23.66], [0.007, 0.714, 18.982], [0.306, 2.037, 23.668], [4.413, 0.283, 23.245], [3.165, 3.786, 21.661], [7.085, 9.246, 20.061], [9.995, 9.127, 16.904], [5.884, 3.784, 21.853], [2.94, 7.323, 19.401], [4.412, 7.283, 23.238], [9.688, 3.282, 16.576], [4.413, 3.784, 23.246], [7.001, 2.035, 22.138], [9.516, 8.922, 19.497], [1.938, 2.543, 17.432], [0.635, 3.786, 21.855], [0.851, 3.742, 19.4], [7.066, 3.597, 17.425], [8.412, 7.285, 21.649], [5.885, 0.285, 21.851], [2.419, 5.57, 20.002], [3.104, 4.808, 17.171], [7.072, 3.666, 19.449], [-0.84, 3.786, 23.244], [4.768, 0.495, 19.803], [1.749, 5.538, 22.138], [0.304, 5.539, 23.662], [8.416, 0.29, 21.653], [6.115, 1.217, 13.149], [3.163, 7.284, 21.654], [5.558, 2.033, 23.664], [0.764, 9.437, 18.469], [8.702, 2.46, 19.238], [6.781, 5.788, 16.359], [8.508, 0.308, 19.52], [2.142, 10.162, 17.064], [5.14, 0.766, 17.843], [9.134, 6.577, 17.887], [3.558, 0.58, 15.024], [-0.84, 7.286, 23.236], [1.481, 7.496, 17.986], [0.632, 7.287, 21.844], [3.115, 9.034, 23.61], [6.999, 9.035, 22.13], [5.116, 4.696, 17.036], [6.816, 8.179, 17.738], [5.883, 7.286, 21.843], [0.307, 9.033, 23.66], [8.094, 7.462, 19.362], [8.364, 9.037, 23.606], [3.113, 5.539, 23.616], [9.064, 7.906, 15.053], [7.029, 0.187, 15.233], [2.554, 3.285, 13.881], [6.419, 7.927, 14.738], [3.384, 1.35, 16.941], [6.026, 9.117, 12.913], [7.519, 5.508, 14.07], [7.988, 9.15, 16.244], [10.114, 5.521, 15.164], [2.443, 5.239, 14.981], [9.315, 6.752, 13.164], [7.882, 0.29, 17.641], [4.481, 8.632, 16.432], [4.791, 2.828, 16.004], [6.632, 1.605, 16.806], [6.482, 1.739, 20.034], [4.217, 2.167, 14.039], [1.988, 3.504, 11.62], [1.676, 7.496, 15.288], [4.066, 2.396, 11.942], [5.02, 3.981, 18.907]]}, "notes_on_the_results": {"known_limit": "Where our DFT code holds a lanthanide's 4f shell in the core, it uses pslibrary's PAW files with an added f projector. That projector was set by agreement with VASP, so a repeat in VASP isn't wholly independent. "}, "run_times": ["melt and quench of 2 cells with the learned potential PET-MAD, 64 runs (164 atoms): 2,202 to 6,378 s each on 4 vCPUs (AMD EPYC, Intel Xeon).", "r²SCAN relaxation in our DFT code, 128 runs (164 atoms): 132 to 704 s each on 16 vCPUs (AMD EPYC, Intel Xeon).", "HSE06 single point in our DFT code, 4 runs (164 atoms): 435 to 778 s each on 16 vCPUs (AMD EPYC)."]}